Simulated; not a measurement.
{"formula": "CdPtGeO5", "space_group": "C2/c", "property": "doping limits", "method": {"name": "r²SCAN supercells of the charged native defects, at one k-point, corrected for their size, and set against HSE06's band edges", "program": "VASP 6.6.1, with our DFT code for the band edges and the permittivity, and pydefect 0.10.1 for the correction", "known_error": "Where two crystals' limits differed by 0.75 eV or more, the one with the lower value had reached the higher measured carrier density in 26 of 26 p-type pairs, mostly against three oxides, and 36 of 47 n-type ones, and in wide gaps the limits can be too hopeful by 0.7 eV or more."}, "notes": ["The limits are from vacancies of Cd, Pt, Ge and O; the vacancy of a whole GeO₄ ion; interstitial Cd, Pt, Ge and O; the antisites O on Cd, O on Pt, O on Ge, Cd on O, Pt on O, Pt on Cd, Ge on O, Ge on Cd, Cd on Pt, Cd on Ge, Pt on Ge and Ge on Pt. Net charges are in brackets, with any spin. With its electrons paired, each is taken at its usual charges, or, if it has none, at growing charges of both signs, up to one that is too great for it, and beyond 4 only as far as its ions' full charges lead. Unpaired electrons are tried where one of those states has a level for them. A listed state needn't be the defect's stable one anywhere in the gap, and at a high charge may include carriers that the host traps beside it. No molecular ion was calculated as an interstitial. The supercell has 80 atoms, and its images lie 10.1 Å apart. There, at one mean-value k-point, away from Γ, VASP relaxed 146 defect structures with PBEsol, and then, with r²SCAN, each defect's best at each charge that it held. A relaxation stops, often at its first step in the second functional, once it is predicted to gain under 4 meV more in the first or 8 meV in the second, and that gain is counted. One that runs out of steps may have up to 50 meV left. The size correction (after Kumagai and Oba) uses a static permittivity of 9.5 to 16.1 by axis.", "A limit is the Fermi level at which the first of these native defects costs nothing, and says nothing of whether a dopant dissolves or is shallow.", "The remaining notes are on the crystal's structure and ground state.", "The gap of an oxide of Zn, Cd, In or tetravalent Sn in r²SCAN is often half the real one."], "structure": {"cell": {"a": 6.69, "b": 8.858, "c": 7.206, "beta": 114.86}, "sites": [["Cd", "4e", 0, 0.3355, 0.25], ["Pt", "4a", 0, 0, 0], ["Ge", "4e", 0, 0.6848, 0.25], ["O", "4e", 0, 0.0933, 0.25], ["O", "8f", 0.1149, 0.2054, 0.6159], ["O", "8f", 0.1835, 0.4458, 0.9252]], "relaxed_in": "r²SCAN", "starting_structure": "a calculated one from the Alexandria database"}, "values": {"host_band_gap_eV": 2.36, "p_type_limit_above_valence_band_eV": -1.34, "n_type_limit_below_conduction_band_eV": 0.84, "growth_for_these_limits": "the one that needs the least gas"}, "ground_state": {"method": "r²SCAN", "program": "our DFT code", "energy_above_hull_meV_per_atom": 38, "magnetic_order": "none"}, "notes_on_the_results": {"notes": ["Aligned by the mean electrostatic potential, HSE06's valence-band top lies 0.92 eV below r²SCAN's, and its conduction-band bottom 0.48 eV above r²SCAN's, whose gap is 0.97 eV with the supercell's settings. These values leave out spin–orbit coupling, which widens the ground state's gap by 0.07 eV. The chemical potentials are bounded by the crystal's competing phases, calculated in our DFT code with r²SCAN at 0 K, and by O₂ at 1000 K and 1 bar, with free energies from CODATA and the NIST-JANAF tables. Any lower form of its own formula is ignored. These energies put the crystal 38 meV per atom above its competing phases of other formulas, so it is taken as level with them, which narrows the chemical potentials' range or fixes them.", "p-type limit: −1.34 eV, counted from the valence-band top into the gap, and so inside the band. Only with the Fermi level there would interstitial Cd (2+) cost nothing. This is with chemical potentials, counted from the elements at 0 K, of −2.40 eV for Cd, −1.23 eV for Pt, −4.68 eV for Ge and −0.38 eV for O, in equilibrium with solid GeO₂ from the Materials Project, solid Cd₂Ge₃O₈ from Alexandria, solid Cd₂Pt₃O₈ (structure by analogy) and solid CdPt₃O₆ from the Materials Project. By these energies the crystal can't form from O₂ at 1000 K and 1 bar (−1.10 eV for O), so the growth that needs the least of that gas is taken, whether or not it is the best. For p-type doping it is usually the worst. The limit depends on how stable solid Cd₂Ge₃O₈ and solid Cd₂Pt₃O₈ really are, for which only a predicted structure was used.", "In that growth, with the Fermi level at the valence-band top, the formation energies, in the order in which the donors would pin it, are 2.68 eV for interstitial Cd (2+), 3.53 eV for interstitial Pt (2+), 4.57 eV for Cd on O (2+), 4.95 eV for interstitial Ge (2+), 7.20 eV for Ge on O (2+), 4.84 eV for interstitial Cd (+, spin 1/2), 4.88 eV for interstitial Pt (+, spin 1/2), 5.29 eV for Cd on O (+, spin 1/2) and 8.34 eV for Ge on O (+, spin 1/2). For interstitial Ge (+) and a lower form of Cd on O (2+) there is only a rough estimate from PBEsol, by which each would pin the Fermi level later. Interstitial Cd (2+) has 6 O at 2.18 to 2.55 Å and 1 Cd at 2.57 Å, and one Cd atom has moved 1.3 Å away from it.", "n-type limit: 0.84 eV, counted from the conduction-band bottom into the gap. With the Fermi level there, the Cd vacancy (2−) costs nothing. This is in the same growth. The limit depends on how stable solid Cd₂Ge₃O₈ and solid Cd₂Pt₃O₈ really are, for which only a predicted structure was used.", "In that growth, with the Fermi level at the conduction-band bottom, the formation energies, in the order in which the acceptors would pin it, are −1.68 eV for the Cd vacancy (2−), −1.49 eV for interstitial O (2−), −1.43 eV for Cd on Pt (2−), −1.07 eV for Cd on Ge (2−), −1.81 eV for the Pt vacancy (4−), −1.76 eV for the Ge vacancy (4−), −0.81 eV for O on Cd (4−), −0.73 eV for O on Ge (4−), −0.33 eV for the Ge vacancy (3−, spin 1/2), 0.12 eV for O on Pt (4−), 0.35 eV for Pt on Ge (2−), 0.65 eV for O on Pt (3−, spin 1/2), 0.56 eV for O on Cd (2−), 1.18 eV for O on Ge (2−), 1.81 eV for O on Ge (3−, spin 1/2), 0.76 eV for O on Cd (−, spin 1/2), 2.33 eV for O on Pt (2−), 5.96 eV for Cd on O (4−), 7.72 eV for Ge on O (4−), 4.83 eV for Pt on O (2−), 6.30 eV for Cd on O (2−), 7.56 eV for Ge on O (2−), 4.39 eV for Pt on O (−, spin 1/2) and 5.96 eV for Cd on O (−, spin 1/2). Where a defect costs more at a greater charge, by these energies it never takes that charge with the Fermi level in the gap. For O on Pt (6−), a lower form of Cd on O (2−), a lower form of Cd on O (4−), Pt on O (4−) and a lower form of Ge on O (4−) there is only a rough estimate from PBEsol, by which each would pin the Fermi level later. Around the Cd vacancy (2−), its 5 nearest O (at first 2.15 to 2.37 Å away) move by up to 0.3 Å outwards and 0.1 Å inwards.", "The O vacancy (2+), the O vacancy (+), the GeO₄ vacancy (4+), the GeO₄ vacancy (2+), the GeO₄ vacancy (3+), the GeO₄ vacancy (+), interstitial Pt (4+), interstitial Pt (3+), interstitial Ge (4+), interstitial Ge (3+), O on Cd (2+), O on Cd (+), O on Pt (2+), O on Pt (+), O on Ge (2+), O on Ge (+), Cd on O (4+), Cd on O (3+), Pt on O (2+), Pt on O (+), Pt on Cd (2+), Pt on Cd (+), Ge on O (4+), Ge on O (3+), Ge on Cd (2+), Ge on Cd (+), the Cd vacancy (−), O on Cd (3−) and Ge on O (3−) are left out, since each doesn't hold that charge here, and takes electrons from the valence band or from distant atoms. O on Ge (6−), O on Ge (5−), Ge on Pt (2−) and Ge on Pt (−) are left out, since each doesn't hold that charge here, and gives electrons to the conduction band or to distant atoms. Whether a defect holds a charge was tested only in PBEsol or r²SCAN, so a state that is left out might be held with the Fermi level between r²SCAN's band edge and HSE06's. The p-type limit lies beyond r²SCAN's own band edge, so such a state could pin the Fermi level sooner. A hole or an electron in a wide orbital that is made of a band's own states is taken to move with that band's edge from r²SCAN to HSE06. The formation energies above include that change, which is 0.48 eV for interstitial Cd (+, spin 1/2), 0.92 eV for the Ge vacancy (3−, spin 1/2), 0.48 eV for O on Ge (3−, spin 1/2), 0.96 eV for Pt on O (2−) and 0.48 eV for Pt on O (−, spin 1/2). Far inside a band, a charge state that wasn't calculated can form first. So may one that the defect doesn't hold at the band's edge. Such a limit can therefore be too hopeful, by up to about 1 eV."]}, "run_times": {"this_property": ["Our DFT code, r²SCAN single point (16 atoms, 48 k-points): 11 s on 4 vCPUs (Intel Xeon).", "Our DFT code, HSE06 single point with band energies (16 atoms, 84 k-points, bands at 4 k-points): 83 s on 16 vCPUs (AMD EPYC).", "Our DFT code, r²SCAN single point with band energies (16 atoms, 120 k-points, bands at 4 k-points): 18 s on 4 vCPUs (Intel Xeon).", "Our DFT code, r²SCAN DFPT Γ-point phonons, permittivity and Born charges with their ground state (16 atoms, 144 k-points, further k-points of its own for the field's response): 2.0 min on 16 vCPUs (AMD EPYC).", "pydefect, finite-size charge corrections, 179 runs: 2 to 3 s each on 4 vCPUs, summing to 6.5 min.", "Its runs, timed or not, include those on the perfect crystal, and any on an element, but not those behind its hull of competing phases."]}}